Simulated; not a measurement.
{"formula": "LiRh", "space_group": "P-6m2", "property": "magnetic ordering temperature, exchange couplings and magnons", "method": {"name": "r²SCAN linear response, with a classical Monte Carlo", "program": "The DFT code and UppASD 6.0.2"}, "notes": ["The spins are turned slightly, with all the electrons free to relax, and the energy is mapped on E = −Σ J e·e over pairs of unit vectors, so a positive J favours parallel spins.", "The Curie–Weiss temperature is much rougher than an ordering temperature, and can have the wrong sign where couplings compete.", "A coupling's neighbours are the number of such pairs that an atom of its first site has, on average."], "caution": "Some of these results are doubtful; see the notes after them.", "values": {"neel_temperature_K": 163, "mean_field_temperature_K": 215, "curie_weiss_temperature_K": 196, "model_keeps_the_order": true, "magnon_bandwidth_meV": 480, "fastest_magnon_speed_km_per_s": 28, "slowest_magnon_speed_km_per_s": 9.3, "mean_spins_with_what_they_induce_μB": {"Rh": 0.36}, "chief_couplings": [{"pair": "Rh–Rh", "distance_Å": 2.65, "neighbours": 6, "spins": "parallel", "J_meV": 6.61}, {"pair": "Rh–Rh", "distance_Å": 4.33, "neighbours": 2, "spins": "opposed", "J_meV": -0.4}, {"pair": "Rh–Rh", "distance_Å": 4.58, "neighbours": 6, "spins": "parallel", "J_meV": -0.76}, {"pair": "Rh–Rh", "distance_Å": 5.29, "neighbours": 6, "spins": "parallel", "J_meV": 2.51}, {"pair": "Rh–Rh", "distance_Å": 7.0, "neighbours": 12, "spins": "parallel", "J_meV": -0.33}, {"pair": "Rh–Rh", "distance_Å": 7.94, "neighbours": 6, "spins": "parallel", "J_meV": 1.53}, {"pair": "Rh–Rh", "distance_Å": 9.17, "neighbours": 6, "spins": "parallel", "J_meV": -0.52}]}, "structure": {"cell": {"a": 2.646, "c": 4.328}, "sites": [["Li", "1a", 0, 0, 0], ["Rh", "1d", "1/3", "2/3", 0.5]], "relaxed_in": "r²SCAN", "starting_structure": "a calculated one from the Materials Project"}, "ground_state": {"method": "r²SCAN", "program": "dft", "energy_above_hull_meV_per_atom": 0, "magnetic_order": "antiferromagnetic", "kind_of_order_is_decided_in_this_method": false}, "notes_on_the_results": {"notes": ["In this calculation it is a metal.", "All of one atom's couplings add up to: Rh +55.7 meV. In such a sum each counts as positive where it favours this order. The model fades them out between 12 and 24 Å, and each sum is of the faded ones, though the chief couplings are given whole. In the model, parallel spins lie 2.5 meV per spin above this order, with the structure held.", "In the model this order is stable against every small turn, so no spiral, canting or other order lies lower.", "Moments this small change their size as they turn, which the model leaves out, so the temperatures may be wrong by a factor of two or more.", "The magnons are from linear spin-wave theory without anisotropy. The higher magnons would be broadened by the electrons' spin flips. The model holds these small moments at a fixed size, so its magnons may be far off.", "The response is on a k-mesh of 2,166 points, with a smearing of 0.1 eV.", "A metal's distant couplings converge slowly. In our test on 142 metals of up to 16 atoms, by the force theorem, a k-mesh 1.5 times as fine, with the couplings faded out by 36 Å, changed the mean-field temperature by a median 1%. It changed those stiffnesses and magnon speeds that we would give as values by a median 3%, and one in ten by over 14%, and it reversed the order's stability against small turns in 9 of the metals.", "The remaining notes are on the crystal's structure and ground state.", "The magnetic order is undecided, since the lowest states are too close to rank with confidence. DFT often gives a metal weak moments that the real one lacks, so this one's may not be real.", "The ground state leaves out spin–orbit coupling, which is strong on Rh, and can change or remove the moments, and with them the order and any gap."]}, "run_times": {"this_property": ["r²SCAN single point (4 atoms, 400 k-points, spin-polarised, light settings): 6 s on 4 vCPUs (AMD EPYC).", "r²SCAN single point with exchange couplings (4 atoms, 2,166 k-points, spin-polarised): 19 min on 4 vCPUs (Intel Xeon).", "UppASD, classical Heisenberg Monte Carlo temperature scan with the model's ground state and spin waves (2 spins and 2,230 couplings per cell, supercells of some thousands of spins): 9.0 min on 4 vCPUs (AMD EPYC).", "Together these used 1.9 vCPU-hours."]}}